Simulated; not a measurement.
{"material": "amorphous Hf₅₃Ti₁₉Ta₁₈Zr₁₀ oxide", "nominal_atomic_percent": {"Hf": 17.15, "O": 67.64, "Ta": 5.83, "Ti": 6.15, "Zr": 3.24}, "how_its_cells_were_made": "The learned potential PET-MAD-S 1.6 cooled 6 melts of about 100 atoms (starting temperature 3800 to 4400 K) at 85 to 96 K/ps, with its pressure corrected to DFT's, to 45% of their starting temperature, and then to 300 K in a few ps. VASP, in r²SCAN+rVV10 without spin, then relaxed each glass's atoms and volume at 0 K. Springs kept the hot anions from pairing. So fast a quench leaves more disorder than a real glass has, and the composition may really crystallise or unmix.", "cell": "Number 6 of 6. One cell's values scatter about the glass's.", "atoms_in_the_cell": {"Hf": 17, "O": 67, "Ta": 6, "Ti": 6, "Zr": 3}, "structure": {"method": "A learned potential's quench, last relaxed in r²SCAN+rVV10 by our DFT code.", "cubic_cell_side_angstrom": 10.709, "positions_angstrom": {"Hf": [[4.7, 1.82, 9.39], [4.09, 0.22, 5.28], [9.23, 0.27, 4.59], [1.38, 5.72, 6.53], [6.93, 10.5, 7.38], [2.13, 7.01, 10.09], [1.62, 8.83, 5.36], [6.38, 2.85, 3.31], [6.97, 6.96, 8.98], [4.23, 5.28, 1.44], [8.38, 0.2, 1.51], [2.5, 0.06, 0.48], [9.67, 4.33, 8.96], [8.94, 5.24, 3.24], [3.4, 8.18, 2.61], [10.66, 2.58, 1.43], [0.11, 8.48, 2.46]], "O": [[6.57, 9.95, 1.06], [5.63, 7.01, 5.5], [5.52, 3.73, 9.69], [7.95, 9.97, 3.41], [2.62, 8.88, 9.72], [1.85, 6.76, 1.32], [9.59, 2.8, 7.64], [4.94, 4.86, 6.87], [8.42, 0.81, 6.44], [5.42, 1.27, 6.59], [10.51, 1.86, 5.2], [3.43, 5.31, 10.33], [3.72, 3.12, 8.07], [4.82, 6.8, 8.39], [1.33, 3.72, 6.85], [5.51, 8.47, 3.05], [10.68, 9.54, 4.17], [10.37, 6.54, 2.74], [8.29, 5.49, 9.81], [7.0, 4.76, 3.84], [1.53, 1.51, 1.29], [7.53, 6.01, 7.22], [8.34, 4.05, 1.66], [1.66, 7.61, 3.66], [2.89, 7.29, 6.3], [6.21, 6.0, 0.12], [6.19, 0.7, 8.98], [0.4, 10.24, 9.71], [0.16, 7.45, 9.98], [8.46, 8.9, 5.9], [2.56, 4.25, 1.94], [2.32, 5.78, 8.34], [3.44, 9.24, 4.39], [3.23, 2.19, 5.59], [4.39, 7.4, 0.94], [8.87, 7.8, 8.31], [0.15, 7.21, 5.68], [5.7, 3.94, 1.66], [6.9, 1.62, 1.72], [8.63, 10.28, 8.82], [8.13, 3.04, 9.72], [5.07, 1.09, 3.58], [0.11, 3.54, 10.31], [9.3, 4.34, 5.09], [7.7, 7.11, 2.59], [3.01, 0.68, 9.27], [7.75, 8.14, 10.4], [5.15, 3.72, 4.74], [4.33, 1.46, 0.62], [3.68, 6.19, 3.13], [0.04, 4.14, 2.74], [7.91, 2.08, 4.35], [1.97, 0.18, 5.51], [9.71, 1.12, 2.73], [1.78, 5.06, 4.71], [7.05, 3.53, 6.51], [3.96, 9.97, 1.62], [1.67, 9.32, 1.66], [0.91, 9.04, 7.28], [5.77, 9.58, 5.71], [6.27, 8.64, 7.96], [10.26, 5.69, 7.54], [9.54, 9.25, 1.05], [0.87, 1.05, 7.8], [8.13, 6.56, 4.97], [9.49, 1.29, 0.24], [3.62, 9.69, 7.12]], "Ta": [[4.63, 8.06, 6.85], [9.16, 7.17, 6.55], [1.34, 1.98, 6.24], [6.52, 5.21, 5.66], [1.56, 5.51, 2.93], [7.13, 4.19, 0.11]], "Ti": [[5.33, 0.44, 1.8], [9.6, 8.74, 9.85], [1.85, 10.03, 8.4], [8.71, 2.88, 5.92], [4.72, 2.99, 6.38], [4.01, 4.93, 8.62]], "Zr": [[6.42, 7.87, 1.26], [9.77, 1.13, 8.97], [7.03, 8.3, 4.33]]}}, "density": {"method": "The volume that VASP's r²SCAN+rVV10 gave after the learned potential's quench.", "known_error": "It was 4% from the measured density (root mean square) in 45 oxide glasses and dense films.", "g_per_cm3": 7.78}, "thermal_conductivity": {"method": "Calculated by the harmonic theory of Allen and Feldman, in r²SCAN+rVV10 without spin, by our plane-wave PAW DFT code. That relaxed the cell's atoms again at its volume, to 0.003 eV/Å, and found its force constants by perturbation theory, at 500 eV and Γ. They were interpolated to 4×4×4 wavevectors, with the long-ranged forces of the Born charges. A mode's diffusivity sums its couplings to the others by the heat flux, and we gave that sum's delta function a Gaussian's standard deviation of 1.2 meV, which is four spacings of the lower half of the modes. The modes have Bose–Einstein statistics, and the structure is frozen at every temperature. Anharmonicity, the long free paths of sound waves, any electrons' heat and a film's interfaces are left out.", "known_error": "It usually reads low, and it failed its check on films. For about 55 bulk oxide glasses at room temperature, it gave a median 0.8 of the measured value, and 0.65 to 1.1 for eight in ten. About a quarter of those were measured as diffusivities, which we multiplied by our own heat capacities. For 19 oxide and nitride films the median was 0.8 too, but that range was 0.5 to 1.6, and it predicted the changes between one laboratory's films no better than assuming none. In–Zn and In–Ga–Zn oxides read 0.45 to 0.75, and no oxide of Hf or Zr could be checked. Other temperatures are nearly unchecked, and the cold values can be much lower still, as Si₃N₄'s was at 100 K.", "cautions": ["Some of these results are doubtful; see the notes after them."], "at_300_k_w_per_m_k": 0.868, "along_x_y_and_z_at_300_k_w_per_m_k": [0.833, 0.908, 0.864], "by_temperature_w_per_m_k": {"100 K": 0.415, "150 K": 0.578, "200 K": 0.705, "250 K": 0.799, "300 K": 0.868, "400 K": 0.957, "500 K": 1.01, "600 K": 1.04}, "notes_on_the_results": {"cautions": ["In this cell, some interpolated modes away from Γ are imaginary, and are left out."]}}, "dielectric_response": {"method": "Perturbation theory in r²SCAN+rVV10 by our DFT code, on a shifted 2×2×2 mesh, with the ions' part from the harmonic modes at Γ. One soft mode can dominate that part in a cell.", "known_error": "These weren't themselves checked against measurements. In 356 oxide cells both constants were a median 2% above those of a method in VASP, whose static constant erred by about 25% against measured oxides. That one was 1.6 to 1.8 times too high for five of nine films with much La or Zr, and only 0.4 to 0.6 of the four highest measured constants, those of Nb₂O₅, SrTa₂O₆, LaLuO₃ and a bismuth borate.", "electronic_dielectric_constant": 4.6, "static_dielectric_constant": 24.1, "mean_born_charges_e": {"Hf": 5.12, "O": -2.51, "Ta": 5.94, "Ti": 5.02, "Zr": 5.07}}, "run_times": ["r²SCAN+rVV10 relaxation, perturbation theory with a field and Allen–Feldman sums in our DFT code (99 atoms): 748 s on 16 vCPUs (AMD EPYC)."]}